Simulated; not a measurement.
{"formula": "CaZrO3", "space_group": "R3c", "property": "band gap", "method": {"name": "HSE06, without phonons or spin–orbit coupling, but for the values that name the coupling", "program": "dft"}, "notes": ["HSE06's band edges were sought on its k-mesh, at points where the ground state's bands lie at or near their edges, and where its own levels pointed to a narrower gap. So a place that symmetry doesn't fix is usually taken from those bands, and is only rough.", "Coordinates of k are in the reciprocal axes of the conventional cell."], "values": {"band_gap_eV": 6.07, "gap_type": "indirect", "valence_top_at": "near k = (0.14, 0.43, 1)", "conduction_bottom_at": "near k = (0.02, 0.13, 0.04)", "least_direct_gap_eV": 6.18, "least_direct_gap_at": "near k = (0.05, 0.16, 0.04)", "band_gap_with_spin_orbit_eV": 6.03}, "structure": {"cell": {"a": 5.653, "c": 14.361}, "sites": [["Ca", "6a", 0, 0, 0], ["Zr", "6a", 0, 0, 0.2253], ["O", "18b", 0.075, 0.3481, 0.2942]], "relaxed_in": "r²SCAN", "starting_structure": "a calculated one from the Open Quantum Materials Database"}, "ground_state": {"method": "r²SCAN", "program": "dft", "energy_above_hull_meV_per_atom": 12, "band_gap_eV": 4.98, "magnetic_order": "none"}, "notes_on_the_results": {"notes": ["The gap with spin–orbit coupling is HSE06's, less the 0.04 eV that the coupling takes from the gap in r²SCAN on this structure.", "The remaining notes are on the crystal's structure and ground state.", "The crystal lies 12 meV per atom above another structure of this formula, a measured one (COD 1532747) in space group Pnma."], "on_the_method": {"known_error": "In our tests on 19 crystals other than halides to which it gave over 6 eV, HSE06 missed the measured gap, mostly an edge of absorption, by 0.65 eV on average, and was usually too narrow."}}, "run_times": {"this_property": ["HSE06 single point with band energies (10 atoms, 50 k-points, bands at 4 k-points): 13 s on 16 vCPUs (AMD EPYC).", "r²SCAN+SOC single point with band energies (10 atoms, 4×4×4 k-mesh, with a search for the band edges over many further k-points): 13 s on 16 vCPUs (AMD EPYC).", "Together these used 6.9 vCPU-minutes.", "Of these, the runs added for a study of the band edges with spin–orbit coupling (methods run: r²SCAN+SOC) used 3.5 vCPU-minutes.", "A calculation may also rest on runs that weren't added for it."]}}